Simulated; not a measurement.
{"series": "Al(EtCp)Cl* → Al(EtCp)* + Cl* (EtCp is ethylcyclopentadienyl, C7H9), on the clean faces of conductors", "what_changes": "the face", "about": "These values are gathered from the members' own records, and the series may have further members that aren't given here. A pair of members is compared in the methods that have both. The methods disagree on it if two put it in opposite orders, each by more than any stated margin, and it's otherwise too close to tell if one is within that margin. Signs are counted likewise. A percentage is null where the mean size is within the margin. Agreement between methods doesn't show that they're right.", "quantities": [{"quantity": "the reaction's energy, in eV", "methods_and_checks": ["Plane-wave PAW DFT. rev-vdW-DF2 made the structures and vibrations, from starts that learned potentials proposed, and r²SCAN+rVV10, optB88-vdW and RPBE are single points on those structures. optB88-vdW is close kin to rev-vdW-DF2, so their agreement shows little, and RPBE has no dispersion, so it binds large fragments too weakly. A star marks what is adsorbed. Each fragment is alone in its cell on a clean face, where a film that grows is crowded and rough. Energies are electronic, with no zero-point energy unless they say so. Against 9 binding energies of H, O and small molecules on Ru, Rh and Ir, derived from measurements, the mean absolute error was 0.33 eV (29% of the mean size) in rev-vdW-DF2, 0.49 (43%) in r²SCAN+rVV10, 0.33 (29%) in optB88-vdW and 0.29 (25%) in RPBE. In rev-vdW-DF2, all of them were too strong. RPBE's error is mostly that of NH₃ and two alkanes, which it binds too weakly or not at all. In rev-vdW-DF2, 7 differences between them of over 0.2 eV (0.61 on average) were 25% off, and 100% had the right sign. So rev-vdW-DF2 missed our pass mark (0.2 eV and 25%, with differences under 50% off and 85% right in sign). Trends between faces are barely tested. No measured case had a halogen, a precursor or a large ligand, or was on Mo or a compound. In all 26 whole reactions that were checked against tabulated enthalpies (of metal halides, carbonyls and RuO₄), all four methods put the way from the gaseous precursor to the film too far uphill, by a mean 1.6 to 1.9 eV a molecule (47% to 57% of the mean size). Their spread doesn't show this error, and how it's shared among the steps is unknown."], "members": [{"member": "CoAl(110)", "note": "Al(EtCp)Cl* has a ring that lies on the slab, and holds its Al by only one carbon, so it's well on the way to splitting.", "rev-vdW-DF2": 0.24, "r²SCAN+rVV10": 0.31, "optB88-vdW": 0.11, "RPBE": -0.27}, {"member": "IrAl(110)", "note": "Al(EtCp)Cl* has a ring that lies on the slab, and holds its Al by only one carbon, so it's well on the way to splitting.", "rev-vdW-DF2": 0.67, "r²SCAN+rVV10": 0.8, "optB88-vdW": 0.49, "RPBE": 0.15}, {"member": "NiAl(100)", "note": "Al(EtCp)Cl* has a ring that lies on the slab, and holds its Al by only one carbon, so it's well on the way to splitting. Al(EtCp)* has a ring that lies on the slab, and holds its Al by only one carbon, so it's well on the way to splitting.", "rev-vdW-DF2": -0.11, "r²SCAN+rVV10": -0.09, "optB88-vdW": -0.09, "RPBE": -0.16}, {"member": "NiAl(110)", "rev-vdW-DF2": 0.04, "r²SCAN+rVV10": -0.13, "optB88-vdW": 0.13, "RPBE": -0.03}, {"member": "Ni₂Al₃(10-11)", "rev-vdW-DF2": -0.25, "r²SCAN+rVV10": -0.26, "optB88-vdW": -0.2, "RPBE": -0.76}, {"member": "RuAl(100)", "rev-vdW-DF2": 0.37, "r²SCAN+rVV10": 0.4, "optB88-vdW": 0.38, "RPBE": 0.1}, {"member": "RuAl(110)", "note": "Al(EtCp)Cl* has a ring that lies on the slab, and holds its Al by only one carbon, so it's well on the way to splitting.", "rev-vdW-DF2": 0.35, "r²SCAN+rVV10": 0.23, "optB88-vdW": 0.26, "RPBE": -0.15}], "agreement": {"margin": 0.05, "all methods but RPBE": {"on_each_member's_sign": {"agree": 6, "disagree": 1}, "on_each_pair's_order": {"agree": 17, "disagree": 1, "too_close_to_tell": 3}}, "all methods": {"on_each_member's_sign": {"agree": 4, "disagree": 3}, "on_each_pair's_order": {"agree": 13, "disagree": 4, "too_close_to_tell": 4}}, "r²SCAN+rVV10 against rev-vdW-DF2": {"on_each_member's_sign": {"agree": 6, "disagree": 0, "too_close_to_tell": 1}, "on_each_pair's_order": {"agree": 18, "disagree": 1, "too_close_to_tell": 2}, "mean_difference": -0.00714, "mean_absolute_difference_as_percent_of_the_mean_size": 27.1, "mean_absolute_difference_in_changes_between_members_as_percent_of_their_mean_size": 32.8}, "optB88-vdW against rev-vdW-DF2": {"on_each_member's_sign": {"agree": 6, "disagree": 0, "too_close_to_tell": 1}, "on_each_pair's_order": {"agree": 19, "disagree": 0, "too_close_to_tell": 2}, "mean_difference": -0.0329, "mean_absolute_difference_as_percent_of_the_mean_size": 28.1, "mean_absolute_difference_in_changes_between_members_as_percent_of_their_mean_size": 31.8}, "RPBE against rev-vdW-DF2": {"on_each_member's_sign": {"agree": 4, "disagree": 2, "too_close_to_tell": 1}, "on_each_pair's_order": {"agree": 15, "disagree": 3, "too_close_to_tell": 3}, "mean_difference": -0.347, "mean_absolute_difference_as_percent_of_the_mean_size": 119.7, "mean_absolute_difference_in_changes_between_members_as_percent_of_their_mean_size": 62.8}}}, {"quantity": "the barrier, as the rise from the reactants to the highest of them, the top and the products, in eV", "methods_and_checks": ["Plane-wave PAW DFT. rev-vdW-DF2 made the structures and vibrations, from starts that learned potentials proposed, and r²SCAN+rVV10, optB88-vdW and RPBE are single points on those structures. optB88-vdW is close kin to rev-vdW-DF2, so their agreement shows little, and RPBE has no dispersion, so it binds large fragments too weakly. A star marks what is adsorbed. Each fragment is alone in its cell on a clean face, where a film that grows is crowded and rough. Energies are electronic, with no zero-point energy unless they say so. Against 15 barriers of small molecules on Ru, Rh, Ir and NiAl, derived from measurements (three are those of functionals that match molecular beams, one of them RPBE), the mean absolute error was 0.41 eV (46% of the mean size) in rev-vdW-DF2, 0.50 (55%) in r²SCAN+rVV10, 0.35 (39%) in optB88-vdW and 0.16 (18%) in RPBE. On average rev-vdW-DF2 put the 7 from the gas 0.56 eV (77%) too low, the 5 splittings on the surface 0.29 eV (31%) too low and the 3 recombinations 0.28 eV (22%) too high. In rev-vdW-DF2, 29 differences between them of over 0.2 eV (0.87 on average) were 58% off, and 86% had the right sign. So rev-vdW-DF2 missed our pass mark (0.2 eV and 25%, with differences under 50% off and 85% right in sign). RPBE met it. Trends between faces are barely tested. No measured case had a halogen, a precursor or a large ligand, or was on Mo or a silicide. In all 26 whole reactions that were checked against tabulated enthalpies (of metal halides, carbonyls and RuO₄), all four methods put the way from the gaseous precursor to the film too far uphill, by a mean 1.6 to 1.9 eV a molecule (47% to 57% of the mean size). Their spread doesn't show this error, and how it's shared among the steps is unknown."], "members": [{"member": "CoAl(110)", "note": "Al(EtCp)Cl* has a ring that lies on the slab, and holds its Al by only one carbon, so it's well on the way to splitting. ", "rev-vdW-DF2": 0.87, "r²SCAN+rVV10": 0.94, "optB88-vdW": 0.92, "RPBE": 1.2}, {"member": "IrAl(110)", "note": "Al(EtCp)Cl* has a ring that lies on the slab, and holds its Al by only one carbon, so it's well on the way to splitting.", "rev-vdW-DF2": 1.2, "r²SCAN+rVV10": 1.34, "optB88-vdW": 1.19, "RPBE": 1.52}, {"member": "NiAl(100)", "note": "Al(EtCp)Cl* has a ring that lies on the slab, and holds its Al by only one carbon, so it's well on the way to splitting. Al(EtCp)* has a ring that lies on the slab, and holds its Al by only one carbon, so it's well on the way to splitting.", "rev-vdW-DF2": 0.4, "r²SCAN+rVV10": 0.41, "optB88-vdW": 0.44, "RPBE": 0.4}, {"member": "NiAl(110)", "rev-vdW-DF2": 0.13, "r²SCAN+rVV10": 0.08, "optB88-vdW": 0.16, "RPBE": 0.12}, {"member": "Ni₂Al₃(10-11)", "rev-vdW-DF2": 0.19, "r²SCAN+rVV10": 0.2, "optB88-vdW": 0.2, "RPBE": 0.0}, {"member": "RuAl(100)", "note": "The minimum just after the top lies 0.28 eV below the products apart, so the way back from there is that much higher.", "rev-vdW-DF2": 0.37, "r²SCAN+rVV10": 0.4, "optB88-vdW": 0.38, "RPBE": 0.16}, {"member": "RuAl(110)", "note": "Al(EtCp)Cl* has a ring that lies on the slab, and holds its Al by only one carbon, so it's well on the way to splitting.", "rev-vdW-DF2": 0.46, "r²SCAN+rVV10": 0.5, "optB88-vdW": 0.47, "RPBE": 0.67}], "agreement": {"margin": 0.05, "all methods but RPBE": {"on_each_member's_sign": {"agree": 7, "disagree": 0}, "on_each_pair's_order": {"agree": 18, "disagree": 0, "too_close_to_tell": 3}}, "all methods": {"on_each_member's_sign": {"agree": 6, "disagree": 0, "too_close_to_tell": 1}, "on_each_pair's_order": {"agree": 17, "disagree": 1, "too_close_to_tell": 3}}, "r²SCAN+rVV10 against rev-vdW-DF2": {"on_each_member's_sign": {"agree": 7, "disagree": 0}, "on_each_pair's_order": {"agree": 20, "disagree": 0, "too_close_to_tell": 1}, "mean_difference": 0.0357, "mean_absolute_difference_as_percent_of_the_mean_size": 9.7, "mean_absolute_difference_in_changes_between_members_as_percent_of_their_mean_size": 15.5}, "optB88-vdW against rev-vdW-DF2": {"on_each_member's_sign": {"agree": 7, "disagree": 0}, "on_each_pair's_order": {"agree": 18, "disagree": 0, "too_close_to_tell": 3}, "mean_difference": 0.02, "mean_absolute_difference_as_percent_of_the_mean_size": 4.4, "mean_absolute_difference_in_changes_between_members_as_percent_of_their_mean_size": 5.6}, "RPBE against rev-vdW-DF2": {"on_each_member's_sign": {"agree": 6, "disagree": 0, "too_close_to_tell": 1}, "on_each_pair's_order": {"agree": 18, "disagree": 1, "too_close_to_tell": 2}, "mean_difference": 0.0643, "mean_absolute_difference_as_percent_of_the_mean_size": 35.1, "mean_absolute_difference_in_changes_between_members_as_percent_of_their_mean_size": 61.4}}}]}